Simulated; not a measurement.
{"formula": "SrBi2O6", "space_group": "P-31m", "property": "vacancy", "of": {"defect": "Sr vacancy", "charge": 0}, "method": {"name": "r²SCAN supercell, relaxed in a fixed cell", "program": "dft", "known_error": "In 25 pure metals the vacancy's energy was 0.3 eV from the measured one on average and up to 1.1 eV off, and five vacancies other than O's in compounds with a gap were 0.2 to 1.1 eV too low; no alloy or metallic compound was checked, and of magnetic compounds only two oxides, whose O vacancies were 0.3 and 0.9 eV too high."}, "notes": ["Only the neutral defect was calculated, though in a crystal with a gap a charged one may cost less.", "The values leave out spin–orbit coupling.", "The remaining notes are on the crystal's structure and ground state.", "The gap in r²SCAN is typically 20 to 30% too narrow, by our tests."], "caution": "The crystal's structure or ground state is in some doubt; see the notes after the results.", "values": {"formation_energy_with_its_atom_put_in_its_element_eV": null, "element_as": null, "change_of_net_moment_muB": null}, "structure": {"cell": {"a": 5.571, "c": 5.369}, "sites": [["Sr", "1a", 0, 0, 0], ["Bi", "2d", "1/3", "2/3", 0.5], ["O", "6k", 0.3706, 0, 0.2831]], "relaxed_in": "r²SCAN", "starting_structure": "a measured one from the Crystallography Open Database"}, "ground_state": {"method": "r²SCAN", "program": "dft", "energy_above_hull_meV_per_atom": 21, "magnetic_order": "none"}, "notes_on_the_results": {"notes": ["Its energy isn't settled. One Sr lies 7.7 Å away, about as far as the supercell reaches, yet its bond to one O, which is 5.2 Å from the defect, goes from 2.56 to 2.90 Å. So the distortion may be that of the defect and its copies together, and a lone one's may differ. In a supercell of 72 atoms that repeats every 10.7 Å, the calculation gave 12.36 eV for the vacancy, against fcc Sr (space group Fm-3m, ferromagnetic in r²SCAN, unlike the real metal; the moments lower that metal by about 8 meV per Sr atom). A lone vacancy's energy in this crystal may be very different, so nothing here counts as a value. A learned potential (PET-OMat) gave DFT its first guess. Two further starting structures for DFT had a new bond between two of the vacancy's anions. Those gave no clearly lower form.", "The remaining notes are on the crystal's structure and ground state.", "Learned potentials relaxed some other structures of this formula and put them higher, and DFT didn't calculate them, so one may still be lower."]}, "run_times": {"this_property": ["The learned potential PET-OMat, relaxations of a supercell with a vacancy (71 atoms, 1 defect position): 75 s on 16 vCPUs (AMD EPYC).", "r²SCAN relaxation in a fixed cell, 6 runs (2×2×2 k-mesh): from 28 s (71 atoms, 5 steps) to 74 s (71 atoms, 11 steps) on 16 vCPUs (AMD EPYC), summing to 4.9 min.", "r²SCAN single point, 11 runs (71 atoms): from 29 s (2×2×2 k-mesh, spin-polarised) to 2.1 min (3×3×3 k-mesh) on 16 vCPUs, summing to 8.8 min.", "r²SCAN single point, 2 runs: 7 s (9 atoms, 6×6×6 k-mesh) and 34 s (71 atoms, 2×2×2 k-mesh) on 4 vCPUs (AMD EPYC).", "Together these used 4.0 vCPU-hours.", "Its runs, timed or not, include those on the perfect crystal, but not any shared ones behind its element's energy."]}}